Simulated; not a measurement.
{"formula": "Pd6Pt2Au3", "space_group": "P-1", "property": "relaxed structure and formation energy", "method": {"name": "r²SCAN", "program": "our DFT code", "known_error": "On alloys and other crystals with few anions or none in our tests, it missed measured formation enthalpies by 0.05 eV per atom and volumes by 1.5% on average. Its competing phases and elements may have used any of our builds. Put on one zero, their energies agreed within 0.13 meV per atom in nine of ten, but about one magnetic run in fifty ended in another state."}, "notes": ["A learned potential took the relaxation's first steps, and DFT finished it. No distortion of lower symmetry was looked for, except any that an order of spins or orbitals brings, so the crystal may be unstable against one.", "The values with spin–orbit coupling rest on a further run, with no atom moved and the spins started along c. All the others leave it out. In our tests on six compounds, our DFT code and VASP differed by 0.01 eV per atom on average in the coupling's effect on the formation energy.", "The hull is built from a list of measured and predicted phases of these elements, in the same method. Most of those were relaxed by a learned potential and then loosely by DFT, which in a few left the potential's cell as it was.", "In our tests the cohesive energies of 22 transition metals missed by 0.4 eV per atom on average, and a compound carries its elements' errors in proportion.", "The states at the Fermi level are averaged over about 0.1 eV.", "A label such as Pd1 counts that element's sites, in the structure's order.", "The formation energy is relative to fcc Pd (ferromagnetic in r²SCAN, unlike the real metal; the moments lower that metal by about 10 meV per Pd atom), fcc Pt and fcc Au.", "Our list of phases has no other structure of this formula, so none was compared.", "The magnetic orders were compared without spin–orbit coupling, which is strong on Pt, and can change which is lowest."], "caution": "Some of these results are doubtful; see the notes after them.", "values": {"formation_energy_eV_per_atom": -0.031, "energy_above_hull_meV_per_atom": 46, "cohesive_energy_eV_per_atom": 4.23, "band_gap_eV": 0.0, "states_at_fermi_level_per_eV_per_atom": 1.0, "unenhanced_sommerfeld_coefficient_mJ_per_K2_per_mol_of_atoms": 2.36, "density_g_per_cm3": 15.6, "volume_Å3_per_atom": 15.67, "magnetic_order": "ferromagnetic", "kind_of_order_is_decided_in_this_method": true, "net_moment_μB_per_formula_unit": 2.24, "formation_energy_with_spin_orbit_eV_per_atom": -0.042, "band_gap_with_spin_orbit_eV": 0.0, "states_at_fermi_level_with_spin_orbit_per_eV_per_atom": 1.29, "dimensions_of_bonding": 3, "is_polar": false, "nearest_neighbours_Å": {"Pd–Pt": 2.74, "Pd–Pd": 2.76, "Pd–Au": 2.79}, "neighbours": {"Pd1": "3 Pt (1 at 2.74, 1 at 2.79 and 1 at 2.82 Å), 6 Pd at 2.76 to 2.85 Å and 3 Au (1 at 2.80, 1 at 2.81 and 1 at 2.85 Å) [cuboctahedron]", "Pd2": "4 Pd at 2.77 to 2.85 Å, 3 Pt (1 at 2.80, 1 at 2.82 and 1 at 2.83 Å) and 5 Au at 2.81 to 2.85 Å [cuboctahedron]", "Pd3": "3 Pt (1 at 2.76, 1 at 2.80 and 1 at 2.82 Å), 7 Pd at 2.76 to 2.88 Å and 2 Au at 2.79 Å [cuboctahedron]", "Pt": "9 Pd at 2.74 to 2.83 Å and 3 Au (1 at 2.80, 1 at 2.82 and 1 at 2.83 Å) [cuboctahedron]", "Au1": "6 Pd (2 at 2.81, 2 at 2.82 and 2 at 2.85 Å), 2 Pt at 2.83 Å and 4 Au at 2.83 Å [cuboctahedron]", "Au2": "7 Pd at 2.79 to 2.85 Å, 2 Pt at 2.80 and 2.82 Å and 3 Au (2 at 2.83 and 1 at 2.90 Å) [cuboctahedron]"}, "shortest_distances_of_other_pairs_Å": {"Pt–Pt": 3.93}, "lowest_mixture_of_other_formulas": [{"formula": "PdAu", "space_group": "I4_1/amd", "share_of_atoms": 0.545, "formation_energy_eV_per_atom": -0.111, "structure_is_from": "our own calculations"}, {"formula": "Pd5Pt3", "space_group": "R-3m", "share_of_atoms": 0.364, "formation_energy_eV_per_atom": -0.035, "structure_is_from": "Alexandria"}, {"formula": "PdPt", "space_group": "R-3m", "share_of_atoms": 0.091, "formation_energy_eV_per_atom": -0.04, "structure_is_from": "the Materials Project"}], "energy_above_that_mixture_meV_per_atom": 46}, "structure": {"cell": {"a": 4.86, "b": 4.874, "c": 7.424, "alpha": 90.32, "beta": 96.28, "gamma": 99.4}, "sites": [["Pd", "2i", 0.0909, 0.1837, 0.3699], ["Pd", "2i", 0.2737, 0.5444, 0.0906], ["Pd", "2i", 0.3617, 0.7211, 0.4501], ["Pt", "2i", 0.1772, 0.3639, 0.7248], ["Au", "1a", 0, 0, 0], ["Au", "2i", 0.4528, 0.9067, 0.8114]], "relaxed_in": "r²SCAN", "before_relaxation": {"source": "a calculated one from the Alexandria database", "space_group": "P-1", "cell": {"a": 4.909, "b": 4.917, "c": 7.484, "alpha": 90.33, "beta": 96.3, "gamma": 99.24}, "sites": [["Pd", "2i", 0.0904, 0.1836, 0.37], ["Pd", "2i", 0.2733, 0.5441, 0.0907], ["Pd", "2i", 0.3619, 0.7211, 0.4504], ["Pt", "2i", 0.1777, 0.3642, 0.7251], ["Au", "1a", 0, 0, 0], ["Au", "2i", 0.453, 0.907, 0.8115]]}}, "notes_on_the_results": {"notes": ["DFT often gives a metal weak moments that the real one lacks, so this one's may not be real.", "Spin–orbit coupling's change in the states at the Fermi level is so large that it may come from a sharp peak in the density of states, and is then unreliable.", "Spin–orbit coupling takes its largest spin moment from 0.39 to 0.13 μB."]}, "run_times": {"relaxation_and_ground_state": ["The learned potential PET-MAD, first guess at the structure, which DFT may not use (11 atoms): 9 s on 4 vCPUs (AMD EPYC).", "Our DFT code, r²SCAN single point (11 atoms, 60 k-points, spin-polarised): 54 s on 4 vCPUs (Intel Xeon).", "Our DFT code, r²SCAN single point, 15 runs: from 12 s (11 atoms, 196 k-points, spin-polarised, light settings) to 3.4 min (22 atoms, 280 k-points, spin-polarised) on 16 vCPUs, summing to 11 min.", "Our DFT code, r²SCAN relaxation, 2 runs (spin-polarised): 60 s (11 atoms, 240 k-points, 5 steps) and 5.9 min (22 atoms, 280 k-points, 4 steps) on 16 vCPUs (Intel Xeon).", "Our DFT code, r²SCAN single point, 30 runs (spin-polarised, light settings): from 52 s to 4.5 min (both of those: 22 atoms, 96 k-points) on 16 vCPUs, summing to 72 min.", "Our DFT code, r²SCAN single point with band energies, 2 runs (11 atoms, 560 k-points, bands at 325 k-points, spin-polarised): 42 s to 1.8 min each on 16 vCPUs.", "Our DFT code, r²SCAN single point with density of states (11 atoms, 112 k-points, 896-point k-mesh for the density of states, spin-polarised): 53 s on 16 vCPUs (Intel Xeon).", "Our DFT code, r²SCAN+SOC single point with density of states (11 atoms, 112 k-points, 896-point k-mesh for the density of states): 4.0 min on 16 vCPUs (Intel Xeon).", "Together these used 26 vCPU-hours."]}}